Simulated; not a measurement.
{"formula": "SbSeI", "space_group": "Pnma", "property": "the electronic and static permittivities, Born charges and optical vibrations at Γ", "method": {"name": "the dielectric response, starting from the crystal as relaxed in r²SCAN", "program": "our DFT code", "run_in": "r²SCAN", "as_run": ["Our DFT code calculated the response to a field and the vibrations at Γ by perturbation theory in r²SCAN, for the relaxed crystal."], "by_quantity": ["birefringence: r²SCAN, of the electrons alone, at long wavelengths; in size", "refractive index: r²SCAN, of the electrons alone, at long wavelengths"], "in_general": "Perturbation theory gives the electronic permittivity and, except in most magnets, the Born charges. Where it can't take the ground state's functional, another stands in. Harmonic vibrations give the ions' part. Against measurements, r²SCAN's electronic permittivity was typically 5% off (HSE06's 2%), at worst 31% high or 66% low, and the top frequency 3%. Across 120 crystals, r²SCAN's static permittivity was typically 4% off below 20, and 21% above. Our DFT code gives the electrons' response and force constants. A repeat uses VASP. Our own scripts take slopes where runs give only forces or Berry phases, impose symmetry and sum rules, find the modes, and apply Gonze and Lee's formulas."}, "notes": ["Our DFT code calculated the response to a field and the vibrations at Γ by perturbation theory in r²SCAN, for the relaxed crystal."], "caution": "Some of these results are doubtful; see the notes after them.", "values": {"electronic_permittivity": 8.86, "static_permittivity": 98.7, "refractive_index": 2.976, "birefringence": 0.988, "lowest_optical_vibration_at_Γ_in_cm⁻¹": 18, "highest_vibration_at_Γ_without_the_longitudinal_shift_in_cm⁻¹": 222, "highest_vibration_at_Γ_with_the_longitudinal_shift_in_cm⁻¹": 225}, "structure": {"cell": {"a": 9.071, "b": 4.172, "c": 10.744}, "sites": [["Sb", "4c", 0.1058, 0.25, 0.1296], ["Se", "4c", 0.3376, 0.25, 0.4591], ["I", "4c", 0.0204, 0.25, 0.6792]], "relaxed_in": "r²SCAN", "starting_structure": "a measured one from the Crystallography Open Database"}, "notes_on_the_results": {"notes": ["Electronic permittivity ε∞, with the ions held: 6.17 along a, 12.05 along b and 8.34 along c, with a mean of 8.86. Well below the gap and above the vibrations, the mean gives a refractive index of 2.976, and the birefringence is 0.988.", "Born charges in e, as means over directions: Sb +3.92 (principal values +1.57, +3.46 and +6.73), Se −1.77 (principal values −3.44, −1.45 and −0.42), I −2.15 (principal values −3.28, −2.54 and −0.62).", "Static permittivity, with the ions free and the cell held: 8.07 along a, 272 along b and 16.2 along c, with a mean of 98.7. Of the 89.9 that the ions add to the mean, 85.1 comes from the vibration at 30 cm⁻¹ (kinetic energy 56% Sb and 44% I). The lowest vibration that adds 0.1 or more is at 26 cm⁻¹ (45% I, 33% Sb and 22% Se), and adds 0.17. The polar vibrations' mean frequency, weighted by what each adds and taken over inverse squares, is 30 cm⁻¹.", "Optical vibrations at Γ, without the longitudinal shift, run from 18 to 222 cm⁻¹, and number 33. The lowest one's kinetic energy is 67% Sb, 19% Se and 15% I, and the highest one's 59% Se and 41% Sb. With the field that a long polar wave brings, the highest frequency in any direction is 225 cm⁻¹.", "The lowest frequency is too near zero to tell whether the crystal would distort, since for such a vibration a real one under 20 cm⁻¹ can't be told from an imaginary one."], "on_the_method": {"caveats": ["The lowest frequency is too near zero to tell whether the crystal would distort, since for such a vibration a real one under 20 cm⁻¹ can't be told from an imaginary one."]}}, "run_times": {"this_calculation": ["Our DFT code, r²SCAN DFPT Γ-point phonons, permittivity and Born charges with their ground state (12 atoms, 40 k-points, further k-points of its own for the field's response): 76 s on 16 vCPUs (Intel Xeon).", "Our DFT code, r²SCAN DFPT Γ-point phonons with their ground state (12 atoms, 144 k-points): 80 s on 16 vCPUs (AMD EPYC).", "Together these used 42 vCPU-minutes."]}}